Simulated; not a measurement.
{"formula": "Rh3Zn2Sn", "space_group": "P-3m1", "property": "electron–phonon coupling and superconductivity", "method": {"name": "Harmonic phonons and their coupling to the electrons by linear response in PBEsol, with spin–orbit coupling, and then the isotropic Eliashberg equations, with an assumed μ* of 0.13, the conventional value (arXiv:cond-mat/9604124), which we take at the phonons' root mean square energy", "program": "dft", "known_error": "In our tests on 11 heavy superconductors it gave 0.4 to 3.4 times the measured transition temperatures, and typically 0.8 times."}, "notes": ["The mesh of phonons stands for a supercell 13 Å wide. The electrons' smearing of 0.4 eV, with which the phonons were calculated, can hide a weak charge-density wave. For the sums over the Fermi surface, the phonons and their coupling were interpolated onto a much denser mesh.", "A transition temperature of zero means that none was found down to 0.1 K.", "It's in PBEsol since we don't run r²SCAN's linear response with spin–orbit coupling."], "caution": "Some of these results are doubtful; see the notes after them.", "structure": {"cell": {"a": 4.328, "c": 5.324}, "sites": [["Rh", "1a", 0, 0, 0], ["Rh", "2d", "1/3", "2/3", 0.3332], ["Zn", "2d", "1/3", "2/3", 0.8494], ["Sn", "1b", 0, 0, 0.5]], "relaxed_in": "r²SCAN", "starting_structure": "a guess, made by putting other elements into another crystal's structure, and relaxing or resizing it with learned potentials"}, "values": {"electron_phonon_coupling_lambda": 0.07, "lambda_by_the_element_that_moves": {"Rh": 0.04, "Zn": 0.02, "Sn": 0.01}, "three_lowest_branches_share_of_lambda_percent": 32, "most_strongly_coupled_share_of_the_zone_that_gives_half_of_lambda_percent": 30, "superconducting_temperature_K": 0.0, "superconducting_temperature_at_other_mu_star_K": {"0.10": 0, "0.16": 0}, "superconducting_temperature_anisotropic_K": 0.0, "sommerfeld_coefficient_with_phonon_enhancement_mJ_per_K2_per_mol_of_formula_units": 4.1, "states_of_both_spins_at_fermi_level_per_eV_per_atom": 0.27, "plasma_energy_eV": 4.5, "root_mean_square_fermi_speed_1e6_m_per_s": 0.64, "coupling_weighted_logarithmic_mean_phonon_energy_meV": 15, "coupling_weighted_root_mean_square_phonon_energy_meV": 19, "lambda_times_mean_square_phonon_energy_meV2": 24, "phonon_energy_below_which_half_of_lambda_lies_meV": 16, "highest_phonon_energy_meV": 30}, "ground_state": {"method": "r²SCAN", "program": "dft", "energy_above_hull_meV_per_atom": 0, "magnetic_order": "none"}, "notes_on_the_results": {"notes": ["The values aren't for the structure given, but for the one to which it relaxes again in PBEsol without spin–orbit coupling, where its volume is 1.2% smaller.", "The density of states is averaged over much less than 0.1 eV, and a mean over that range differs from it.", "With an eighth of the points on the mesh for the Fermi surface, λ comes out within 1%. The density of states on the mesh for the Fermi surface is 4% above the converged one, so λ is probably about as much too high. The figure that is given for the states at the Fermi level is the converged one, and not the mesh's. The phonons' own mesh wasn't refined. At q = (0.5, 0, 0) and q = (0.5, 0, 0.5) in the reciprocal axes of the cell that is given, where a distortion would double the primitive cell, the phonons are merely interpolated, so an instability there could be missed."]}, "run_times": {"this_property": ["PBEsol single point, 2 runs (6 atoms): 6 s (135 k-points) and 13 s (1,152 k-points) on 4 vCPUs (Intel Xeon).", "PBEsol relaxation (6 atoms, 525 k-points, 5 steps): 12 s on 4 vCPUs (Intel Xeon).", "PBEsol+SOC DFPT electron–phonon coupling with its ground state, Boltzmann resistivity and Eliashberg equations (6 atoms, 486 k-points, 18-point q-mesh, 9,216-point fine k- and q-mesh): 2.0 h on 60 vCPUs (Intel Xeon).", "Together these used 121 vCPU-hours."]}}